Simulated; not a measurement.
{"formula": "Ag2As3", "space_group": "C2/m", "property": "orbital make-up of the electronic states", "method": {"name": "r²SCAN, with Löwdin's projections of the states", "program": "our DFT code", "known_error": "In our tests on 61 crystals, our DFT code and VASP agreed within 0.05 eV on a centre and 1 point on a share nine times in ten, but another choice of orbitals often changes a share by 10 to 60% of itself, and typically moves a centre by 0.1 eV, or by 0.3 for an early metal's d and 0.7 for a metal's p."}, "notes": ["Our DFT code projects the states on free atoms' orbitals, made orthogonal by Löwdin's method, and our own script averages over energy, so counts and shares are approximate.", "A shell's centre is the mean energy of the middle 80% of its filled states, over all its element's atoms, and its marks are the means around their 10% and 90% points. Its count includes its share of the bonds, so a formally empty shell has one too.", "Energies are from the valence-band top, and states are counted down to −12 eV, or −17 for As 4s and As 4p. A shell may have gaps between its marks, so its centre is a mean and needn't be a level. Weight in a distant band can pull a mark far out, and the centre too.", "The shares of the highest filled and the lowest empty state are means over any states that are degenerate with them. Those within 0.3 eV can differ, since a flatter band nearby can outweigh that state.", "The rest of the states lies in shells that aren't named, such as most elements' outer s, or in no orbital, as between the atoms. Most metals' empty p shells aren't projected on, so their neighbours' counts and shares take in part of that weight."], "caution": "The crystal's structure or ground state is in some doubt; see the notes after the results.", "values": {"filled_shells": {"Ag 4d": {"electrons_per_atom": 9.8, "centre_eV": -4.2, "lower_mark_eV": -5.2, "upper_mark_eV": -3.1}, "As 4s": {"electrons_per_atom": 1.7, "centre_eV": -11.05, "lower_mark_eV": -13.7, "upper_mark_eV": -5.3}, "As 4p": {"electrons_per_atom": 3.5, "centre_eV": -3.37, "lower_mark_eV": -7.8, "upper_mark_eV": -0.9}}, "shares_within_0.3_eV_of_the_valence_band_top_percent": {"As 4p": 64, "Ag 4d": 17, "As 4s": 6, "the rest": 13}, "shares_within_0.3_eV_of_the_conduction_band_bottom_percent": {"As 4p": 51, "As 4s": 23, "Ag 4d": 5, "the rest": 20}, "shares_of_the_highest_filled_state_percent": {"As 4p": 62, "Ag 4d": 18, "As 4s": 6, "the rest": 14}, "shares_of_the_lowest_empty_state_percent": {"As 4p": 43, "As 4s": 28, "Ag 4d": 6, "the rest": 23}}, "structure": {"cell": {"a": 6.261, "b": 15.737, "c": 5.025, "beta": 111.74}, "sites": [["Ag", "4e", 0.25, 0.25, 0], ["Ag", "4h", 0, 0.0974, 0.5], ["As", "4i", 0.3016, 0, 0.9992], ["As", "8j", 0.187, 0.3772, 0.6903]], "relaxed_in": "r²SCAN", "starting_structure": "a calculated one from the Alexandria database"}, "ground_state": {"method": "r²SCAN", "program": "our DFT code", "energy_above_hull_meV_per_atom": 56, "magnetic_order": "none"}, "notes_on_the_results": {"notes": ["The remaining notes are on the crystal's structure and ground state.", "In r²SCAN, a gap as narrow as this crystal's is often half the real one, or less."]}, "run_times": {"this_property": ["Our DFT code, r²SCAN single point with density of states (10 atoms, 6×6×6 k-mesh, 1,200-point k-mesh for the density of states): 34 s on 16 vCPUs (AMD EPYC)."]}}